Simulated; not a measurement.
{"formula": "Ag5MnCl8", "space_group": "I-4", "property": "electric field gradients and quadrupole couplings", "method": {"name": "r²SCAN+U+rVV10 (U = 1.7 eV on Mn)", "program": "dft", "known_error": "In our tests on 74 crystals, none a known magnet or with a U, 83 quadrupole couplings lay typically 10% from the measured ones, but small ones can be far off, and in four salts with nearly degenerate d orbitals Fe's Mössbauer splittings were mostly 1.6 to 3 times too large."}, "notes": ["The gradients are for atoms at rest. Vzz is the tensor's principal value of largest size. A coupling is the size of eQVzz/h, for the isotope's tabulated quadrupole moment Q (Stone, IAEA, INDC(NDS)-0833, 2021). A site's number counts its element's sites in the structure's order.", "The gradients are those of the magnetic state, whose order, uneven filling of the orbitals or slight distortion can give a site a gradient or an asymmetry that the structure's symmetry forbids. Where it makes a site's atoms differ, the largest is given. An NQR line leaves out the hyperfine field of that order, which would split it.", "The remaining notes are on the crystal's structure and ground state.", "r²SCAN+U+rVV10 can choose the wrong magnetic order, or give one to a crystal that really has none."], "caution": "Some of these results are doubtful; see the notes after them.", "values": {"sites": {"Ag1": {"Vzz_1e21_V_per_m2": 8.02, "asymmetry": 0.0}, "Ag2": {"Vzz_1e21_V_per_m2": 2.52, "asymmetry": 0.65}, "Mn": {"Vzz_1e21_V_per_m2": 7.31, "asymmetry": 0.0, "isotope": "55Mn", "quadrupole_coupling_size_MHz": 58.4, "highest_NQR_line_MHz": 17.5}, "Cl1": {"Vzz_1e21_V_per_m2": -5.25, "asymmetry": 0.46, "Vzz_axis": "at 81° to its shortest bond (to Mn)", "isotope": "35Cl", "quadrupole_coupling_size_MHz": 10.4, "highest_NQR_line_MHz": 5.36}, "Cl2": {"Vzz_1e21_V_per_m2": 5.81, "asymmetry": 0.52, "Vzz_axis": "at 14° to its shortest bond (to Ag)", "isotope": "35Cl", "quadrupole_coupling_size_MHz": 11.5, "highest_NQR_line_MHz": 5.99}}}, "structure": {"cell": {"a": 8.681, "c": 8.13}, "sites": [["Ag", "2a", 0, 0, 0], ["Ag", "8g", 0.2414, 0.3108, 0.8742], ["Mn", "2c", 0, 0.5, 0.25], ["Cl", "8g", 0.033, 0.7683, 0.3408], ["Cl", "8g", 0.0476, 0.714, 0.9104]], "relaxed_in": "r²SCAN+U+rVV10 (U = 1.7 eV on Mn)", "starting_structure": "a calculated one from the Alexandria database"}, "ground_state": {"method": "r²SCAN+U+rVV10", "program": "dft", "energy_above_hull_meV_per_atom": 39, "magnetic_order": "ferromagnetic", "kind_of_order_is_decided_in_this_method": false}, "notes_on_the_results": {"notes": ["By Löwdin's projections, Cl1's p orbital along the axis of Vzz holds 1.91 electrons, and the two across it 1.84 each on average; Cl2's p orbital along the axis of Vzz holds 1.80 electrons, and the two across it 1.89 each on average. These counts move charge from anions to cations, so they compare only between sites with like neighbours, and to about 0.03 electron. In our tests an imbalance of under 0.2 electron followed the gradient poorly.", "At Ag1, Ag2 and Mn, a coarser mesh of k-points may change the gradient by up to a quarter, or by 0.04 × 10²¹ V/m² where it is small.", "The remaining notes are on the crystal's structure and ground state.", "The crystal's relaxation moved far from the starting structure.", "The magnetic order is undecided, since the lowest states are too close to rank with confidence. The spins lie 7.4 Å or more apart and hardly couple, so they would be paramagnetic at all but the lowest temperatures.", "The electrons with a U may settle in several states, and this is the lowest that a search found in this cell.", "The ground state's Fermi level lies about 0.2 eV below a gap of about 2.3 eV, with 1 hole between them for every 14 atoms.", "The crystal comes out as a metal with its U, which suits insulators: a U favours moments, and an order of charges or orbitals that would open a gap can be missed."]}, "run_times": {"this_property": ["r²SCAN+U+rVV10 single point with electric field gradients, 2 runs (14 atoms, spin-polarised): 89 s (288 k-points) and 4.0 min (9×9×9 k-mesh) on 16 vCPUs (Intel Xeon).", "r²SCAN+U+rVV10 single point (14 atoms, 360 k-points, spin-polarised): 1.8 min on 16 vCPUs (Intel Xeon).", "Together these used 1.9 vCPU-hours."]}}